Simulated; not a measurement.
{"material": "amorphous Si₃₉Te₆₁", "family": "infrared chalcogenide glasses", "design": {"base": "Te", "second": "Si", "second_percent": 39, "third": null, "third_percent": 0, "fourth": null, "fourth_percent": 0}, "nominal_atomic_percent": {"Si": 39.0, "Te": 61.0}, "method": "One cell of this glass, which learned potentials quenched from the melt and DFT then relaxed. One cell's values scatter about the glass's. The melts were cooled under a load, which was chosen to bring six trial glasses near their measured densities. So fast a quench leaves more disorder than a real glass has, and the composition may really crystallise or unmix. VASP then calculated the cells in r²SCAN+rVV10 at one k-point, without spin. A learned potential proposes how the ions follow a strain or a field, and directions in which it slides are pinned. That can leave one cell's modulus a fifth too high. The moduli are Voigt's averages, an upper bound. Neighbours are counted within 0.4 Å of the sum of their covalent radii but not across four-membered rings, and their means are over the atoms. The mean bond length averages each kind of bond's median. The formation energy is from the elements' crystals and molecules, with no correction. The electrons' responses are plain r²SCAN's. The spectrum is of independent electrons on a finer mesh, with the empty bands raised by HSE06's shift. Tauc's line is fitted where α is 100,000 to 400,000 per cm. The index is at 1550 nm, from that spectrum alone. The index leaves out the defects' absorption, below the Tauc gap or under 0.25 eV in r²SCAN. A nearly gapless cell's index can be a fifth from the others'.", "check_against_measurements": {"summary": "Against measurements on chalcogenide films and glasses, this method's mean error, and its root-mean-square error in a change, were: density 3% low and 4% (32 cases, and 1 with no value); Young's modulus 14% low and 20% (32 cases); index 7% high and 11% (18 cases); dielectric constant κ 4% high and 24% (8 cases, and 2 with no value); Tauc gap 22% low and 29% (27 cases). Over amorphous materials of all sorts, they were 1% high and 2% for 50 bond lengths, and 1% high and 13% for 53 coordination numbers. Between like materials the Tauc gap did no better than predicting no change. There were too few cases to judge dielectric constant κ. No formation energy or thermal conductivity was compared.", "properties": {"density": {"bar": "met", "least_change_taken_as_resolved": "10%"}, "Young's modulus": {"bar": "missed, with an error in a change of 20%, against a bar of 13% and 44% for predicting no change", "least_change_taken_as_resolved": "22%"}, "refractive index": {"bar": "missed, with an error in a change of 11%, against a bar of 3.5% and 22% for predicting no change", "least_change_taken_as_resolved": "13%"}, "mean bond length": {"bar": "missed, with an error in a change of 2.7% among films, against a bar of 2% and 22% for predicting no change", "least_change_taken_as_resolved": "4%"}, "mean coordination number": {"bar": "missed, with an error in a change of 13% (15% among films), against a bar of 10% and 69% for predicting no change", "least_change_taken_as_resolved": "17%"}}, "failed": {"Tauc gap, between like materials": "an error in a change of 29%, against a bar of 9% and 24% for predicting no change"}}, "atoms_in_the_cell": {"Si": 39, "Te": 61}, "density_g_per_cm3": 4.354, "youngs_modulus_gpa": 24.476, "mean_coordination": 2.78, "mean_bond_length_angstrom": 2.518, "formation_energy_ev_per_atom": 0.039, "bulk_modulus_gpa": 17.155, "shear_modulus_gpa": 9.696, "failures": [], "structure_from_the_learned_potential": {"cubic_cell_side_angstrom": 14.958, "positions_angstrom": {"Si": [[4.278, 14.936, 0.993], [2.485, 14.219, 4.303], [14.293, 4.473, 0.365], [5.316, 9.044, 7.515], [10.986, 4.605, 13.565], [6.832, 0.494, 13.255], [9.893, 7.841, 1.82], [13.763, 13.366, 3.562], [5.667, 9.473, 14.846], [0.192, 6.35, 4.192], [6.124, 2.13, 6.727], [12.898, 7.02, 7.118], [6.891, 13.038, 7.221], [4.926, 12.756, 1.629], [4.69, 8.196, 11.401], [0.116, 13.734, 10.646], [11.807, 7.355, 10.697], [12.336, 11.003, 11.194], [9.857, 1.853, 1.513], [3.757, 9.907, 8.992], [4.887, 11.704, 14.44], [5.469, 3.563, 14.547], [12.929, 6.039, 3.426], [12.687, 4.173, 2.062], [6.656, 7.312, 8.433], [9.166, 0.714, 12.965], [2.63, 12.12, 13.748], [2.266, 4.506, 1.747], [3.31, 13.531, 8.191], [11.056, 1.197, 3.465], [10.514, 8.639, 9.219], [9.677, 0.856, 7.391], [3.714, 14.679, 6.206], [6.001, 1.402, 0.274], [5.36, 5.773, 7.178], [7.538, 10.119, 2.244], [11.677, 1.036, 10.743], [10.578, 4.069, 0.947], [14.393, 11.469, 1.246]], "Te": [[1.172, 2.768, 0.26], [7.554, 4.549, 13.725], [12.149, 10.813, 0.273], [0.251, 3.18, 7.097], [4.178, 7.541, 5.8], [12.763, 5.524, 9.228], [7.349, 12.634, 2.447], [12.196, 9.407, 7.518], [2.158, 11.349, 7.7], [7.463, 1.688, 2.327], [9.27, 9.242, 3.835], [5.342, 10.582, 10.846], [6.621, 6.677, 10.865], [14.619, 13.98, 1.288], [8.365, 9.216, 14.932], [13.642, 8.863, 11.552], [13.261, 12.507, 9.334], [9.397, 13.274, 7.303], [5.628, 1.722, 11.351], [4.296, 7.644, 13.826], [11.976, 1.474, 8.277], [3.606, 2.085, 7.063], [4.172, 4.642, 9.128], [11.281, 13.676, 3.902], [13.392, 2.128, 3.38], [3.686, 3.066, 12.806], [1.403, 10.321, 0.135], [1.387, 11.724, 11.561], [2.666, 14.621, 13.972], [9.993, 2.882, 11.831], [1.073, 6.454, 0.499], [3.178, 11.988, 3.332], [3.344, 1.233, 2.963], [9.008, 7.409, 7.602], [11.467, 5.788, 5.425], [10.131, 6.763, 12.55], [9.853, 10.547, 10.706], [9.585, 2.21, 5.26], [1.561, 4.232, 4.206], [2.506, 8.058, 10.132], [9.023, 5.527, 2.325], [9.842, 14.26, 10.988], [1.37, 4.783, 8.936], [5.263, 9.034, 2.35], [1.297, 8.109, 2.771], [6.515, 10.808, 6.086], [5.598, 13.607, 9.302], [10.622, 0.062, 14.882], [0.291, 7.576, 6.363], [0.21, 14.441, 5.402], [13.963, 0.79, 11.88], [14.134, 10.875, 3.686], [12.515, 12.561, 13.16], [4.732, 4.849, 1.644], [7.802, 2.023, 8.641], [1.741, 0.217, 9.344], [13.442, 4.519, 12.98], [6.834, 12.898, 13.215], [6.478, 4.288, 5.435], [6.178, 14.77, 5.399], [12.427, 7.705, 1.544]]}}, "structure_relaxed_by_dft": {"cubic_cell_side_angstrom": 15.016, "positions_angstrom": {"Si": [[4.307, 0.011, 0.965], [2.505, 14.291, 4.263], [14.396, 4.527, 0.459], [5.39, 9.117, 7.497], [11.072, 4.542, 13.705], [6.829, 0.442, 13.336], [10.032, 7.875, 1.551], [13.803, 13.42, 3.572], [5.518, 9.592, 14.819], [0.242, 6.359, 4.262], [6.122, 2.136, 6.86], [12.977, 7.004, 7.169], [6.868, 13.101, 7.268], [4.932, 12.836, 1.566], [4.685, 8.258, 11.4], [0.089, 13.745, 10.651], [11.872, 7.319, 10.784], [12.402, 10.992, 11.236], [9.95, 1.851, 1.557], [3.816, 9.984, 8.944], [4.797, 11.813, 14.445], [5.582, 3.553, 14.631], [13.043, 6.093, 3.483], [12.772, 4.234, 2.121], [6.659, 7.355, 8.492], [9.161, 0.683, 13.073], [2.559, 12.285, 13.814], [2.418, 4.604, 1.83], [3.277, 13.601, 8.161], [11.146, 1.241, 3.536], [10.543, 8.612, 9.328], [9.707, 0.875, 7.426], [3.714, 14.756, 6.188], [6.085, 1.398, 0.298], [5.369, 5.801, 7.235], [7.529, 10.068, 2.071], [11.659, 1.0, 10.829], [10.668, 4.067, 1.028], [14.319, 11.479, 1.212]], "Te": [[1.257, 2.857, 0.382], [7.674, 4.556, 13.783], [12.087, 10.777, 0.229], [0.235, 3.354, 7.041], [4.285, 7.576, 5.788], [12.85, 5.518, 9.294], [7.36, 12.606, 2.32], [12.237, 9.364, 7.618], [2.182, 11.392, 7.653], [7.553, 1.634, 2.355], [9.315, 9.251, 3.631], [5.361, 10.646, 10.846], [6.684, 6.794, 10.941], [14.529, 14.006, 1.248], [8.077, 9.107, 14.765], [13.69, 8.855, 11.643], [13.363, 12.442, 9.346], [9.367, 13.355, 7.376], [5.688, 1.752, 11.451], [4.099, 7.784, 13.79], [12.016, 1.362, 8.348], [3.589, 2.081, 7.194], [4.156, 4.601, 9.142], [11.346, 13.79, 4.026], [13.487, 2.168, 3.402], [3.766, 3.166, 12.905], [1.313, 10.423, 0.091], [1.484, 11.813, 11.567], [2.669, 14.788, 13.999], [9.957, 2.874, 11.969], [1.147, 6.495, 0.558], [3.207, 12.066, 3.285], [3.405, 1.254, 2.96], [9.02, 7.453, 7.676], [11.51, 5.876, 5.429], [10.241, 6.697, 12.675], [9.911, 10.591, 10.735], [9.643, 2.264, 5.318], [1.688, 4.292, 4.321], [2.597, 8.06, 9.972], [9.196, 5.571, 2.382], [9.824, 14.29, 11.09], [1.316, 4.758, 9.065], [5.166, 9.154, 2.275], [1.296, 8.157, 2.812], [6.637, 10.868, 6.082], [5.538, 13.69, 9.34], [10.655, 0.042, 14.979], [0.293, 7.616, 6.421], [0.216, 14.51, 5.358], [13.983, 0.701, 11.925], [14.148, 10.934, 3.699], [12.589, 12.542, 13.214], [4.896, 4.888, 1.649], [7.86, 2.032, 8.739], [1.635, 0.203, 9.3], [13.535, 4.359, 13.135], [6.826, 12.924, 13.255], [6.431, 4.279, 5.499], [6.18, 14.869, 5.45], [12.614, 7.738, 1.611]]}}, "run_times": ["melt and quench on a learned NEP in LAMMPS, and an anneal on PET-MAD-S 1.6, 6 runs (100 atoms): 604 to 713 s each on 4 vCPUs (AMD EPYC).", "r²SCAN+rVV10 relaxation in VASP, 6 runs (100 atoms): 422 to 816 s each on 16 vCPUs (AMD EPYC, Intel Xeon).", "r²SCAN response to a field in VASP, 4 runs (100 atoms): 1,151 to 1,958 s each on 16 vCPUs (AMD EPYC, Intel Xeon).", "r²SCAN+rVV10 force constants in VASP, 4 runs (100 atoms): 496 to 1,152 s each on 16 vCPUs (AMD EPYC, Intel Xeon).", "r²SCAN+rVV10 elastic constants in VASP, 6 runs (100 atoms): 764 to 1,088 s each on 16 vCPUs (AMD EPYC, Intel Xeon).", "HSE06 levels in VASP, 4 runs (100 atoms): 130 to 234 s each on 16 vCPUs (AMD EPYC, Intel Xeon).", "r²SCAN optical spectrum in VASP, 4 runs (100 atoms): 434 to 732 s each on 16 vCPUs (AMD EPYC, Intel Xeon)."]}